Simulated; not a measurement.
{"formula": "Cs5AuP2", "space_group": "P6_3/mmc", "property": "orbital make-up of the electronic states", "method": {"name": "r²SCAN+rVV10, with Löwdin's projections of the states", "program": "our DFT code", "known_error": "In our tests on 61 crystals, our DFT code and VASP agreed within 0.05 eV on a centre and 1 point on a share nine times in ten, but another choice of orbitals often changes a share by 10 to 60% of itself, and typically moves a centre by 0.1 eV, or by 0.3 for an early metal's d and 0.7 for a metal's p."}, "notes": ["Our DFT code projects the states on free atoms' orbitals, made orthogonal by Löwdin's method, and our own script averages over energy, so counts and shares are approximate.", "A shell's centre is the mean energy of the middle 80% of its filled states, over all its element's atoms, and its marks are the means around their 10% and 90% points. Its count includes its share of the bonds, so a formally empty shell has one too.", "Energies are from the valence-band top, and states are counted down to −12 eV, or −17 for Cs 5p and P 3p. A shell may have gaps between its marks, so its centre is a mean and needn't be a level. Weight in a distant band can pull a mark far out, and the centre too.", "The shares of the highest filled and the lowest empty state are means over any states that are degenerate with them. Those within 0.3 eV can differ, since a flatter band nearby can outweigh that state.", "The empty d shell of Cs isn't projected on, so the other atoms' shares take in part of that weight.", "These states are calculated without spin–orbit coupling, which would split Au 5d and Cs 5p."], "caution": "Some of these results are doubtful; see the notes after them.", "structure": {"cell": {"a": 6.103, "c": 19.54}, "sites": [["Cs", "2c", "1/3", "2/3", 0.25], ["Cs", "4e", 0, 0, 0.1491], ["Cs", "4f", "1/3", "2/3", 0.0491], ["Au", "2d", "1/3", "2/3", 0.75], ["P", "4f", "1/3", "2/3", 0.6273]], "relaxed_in": "r²SCAN+rVV10", "starting_structure": "a calculated one, made by putting other elements into a structure from the Materials Project or the Crystallography Open Database and relaxing it with the learned potential PET-OMat"}, "values": {"filled_shells": {"Cs 5p": {"electrons_per_atom": 5.9, "centre_eV": -10.28, "lower_mark_eV": -11.0, "upper_mark_eV": -9.7}, "Au 5d": {"electrons_per_atom": 9.7, "centre_eV": -4.16, "lower_mark_eV": -4.7, "upper_mark_eV": -3.4}, "P 3p": {"electrons_per_atom": 4.6, "centre_eV": -1.16, "lower_mark_eV": -3.7, "upper_mark_eV": -0.3}}, "shares_within_0.3_eV_of_the_valence_band_top_percent": {"P 3p": 77, "Au 5d": 8, "the rest": 15}, "shares_within_0.3_eV_of_the_conduction_band_bottom_percent": {"P 3p": 6, "Au 5d": 2, "the rest": 93}, "shares_of_the_highest_filled_state_percent": {"P 3p": 84, "Au 5d": 8, "the rest": 8}, "shares_of_the_lowest_empty_state_percent": {"Au 5d": 2, "the rest": 98}}, "ground_state": {"method": "r²SCAN+rVV10", "program": "our DFT code", "energy_above_hull_meV_per_atom": 5, "magnetic_order": "none"}, "notes_on_the_results": {"notes": ["The highest energy at which Cs 5p holds most of the states is −9.71 eV, and the next band begins 0.05 eV above that.", "The rest of the states lies in shells that aren't named, such as most elements' outer s, or in no orbital, as between the atoms. At the conduction-band bottom it is so large that the named shells are a poor description. Most metals' empty p shells aren't projected on, so their neighbours' counts and shares take in part of that weight.", "The remaining notes are on the crystal's structure and ground state.", "The crystal lies 5 meV per atom above another structure of this formula, one from our own calculations in space group R-3m.", "In r²SCAN+rVV10, a gap as narrow as this crystal's is often half the real one, or less."]}, "run_times": {"this_property": ["Our DFT code, r²SCAN+rVV10 single point with density of states (16 atoms, 108 k-points, 363-point k-mesh for the density of states): 16 s on 16 vCPUs (AMD EPYC)."]}}